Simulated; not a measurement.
{"formula": "Y3RhPd2", "space_group": "P4/mmm", "property": "plasma frequency and Fermi velocity", "method": {"name": "r²SCAN", "program": "The DFT code and BoltzTraP2 26.3.1", "known_error": "In our tests on 28 metals, its plasma frequencies missed the measured ones by 13% in the median and were mostly too high, most of all in the magnets Fe and FeSn, at 1.7 and 2.6 times the measured."}, "notes": ["BoltzTraP2 interpolated the bands from 385 irreducible k-points. The sums over the Fermi surface are at 300 K, without spin–orbit coupling. The plasma frequency is Drude's, unscreened. All electrons are taken to have one mean free path λ, which isn't calculated. Correlations that make electrons heavier are left out."], "structure": {"cell": {"a": 3.46, "c": 10.482}, "sites": [["Y", "1a", 0, 0, 0], ["Y", "2g", 0, 0, 0.3391], ["Rh", "1d", 0.5, 0.5, 0.5], ["Pd", "2h", 0.5, 0.5, 0.1678]], "relaxed_in": "r²SCAN", "starting_structure": "a calculated one from the Alexandria database"}, "values": {"plasma_frequency_eV": 5.63, "rms_fermi_velocity_1e5_m_per_s": 6.5, "resistivity_times_mean_free_path_1e-16_ohm_m2": 11.0, "lowest_plasma_frequency_eV": 5.6, "highest_plasma_frequency_eV": 5.68, "resistivity_times_mean_free_path_along_best_axis_1e-16_ohm_m2": 10.5, "resistivity_times_mean_free_path_along_worst_axis_1e-16_ohm_m2": 12.1}, "ground_state": {"method": "r²SCAN", "program": "dft", "energy_above_hull_meV_per_atom": 20, "magnetic_order": "none"}, "notes_on_the_results": {"notes": ["The plasma frequency is 5.60 eV in the ab plane and 5.68 along c, with a root mean square of 5.63. On their own k-mesh, these sums have 0.60 states per eV and atom at the Fermi level.", "The resistivity times λ is 10.5 × 10⁻¹⁶ Ω m² in the ab plane and 12.1 along c, with a harmonic mean of 11.0."]}, "run_times": {"this_property": ["r²SCAN single point with band energies, 2 runs (6 atoms, 384 k-points): 11 s (bands at 72 k-points) and 13 s (bands at 164 k-points) on 4 vCPUs (AMD EPYC).", "r²SCAN single point with band energies, 3 runs (6 atoms, 384 k-points): from 7 s (bands at 385 k-points) to 9 s (bands at 320 k-points) on 16 vCPUs (AMD EPYC), summing to 25 s.", "BoltzTraP2, band interpolation and Boltzmann transport, 3 runs (6 atoms): from 8 s (5 bands, 72 irreducible k-points) to 10 s (6 bands, 385 irreducible k-points) on 4 vCPUs (AMD EPYC), summing to 28 s.", "Together these used 10 vCPU-minutes."]}}